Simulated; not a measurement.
{"formula": "KSiBO4", "space_group": "P31c", "property": "orbital make-up of the electronic states", "method": {"name": "r²SCAN, with Löwdin's projections of the states", "program": "our DFT code", "known_error": "In our tests on 61 crystals, our DFT code and VASP agreed within 0.05 eV on a centre and 1 point on a share nine times in ten, but another choice of orbitals often changes a share by 10 to 60% of itself, and typically moves a centre by 0.1 eV, or by 0.3 for an early metal's d and 0.7 for a metal's p."}, "notes": ["Our DFT code projects the states on free atoms' orbitals, made orthogonal by Löwdin's method, and our own script averages over energy, so counts and shares are approximate.", "A shell's centre is the mean energy of the middle 80% of its filled states, over all its element's atoms, and its marks are the means around their 10% and 90% points. Its count includes its share of the bonds, so a formally empty shell has one too.", "What a shell has below the lowest energy that is counted, as in the 2s bands of N, O and F, is left out, so its count can be short.", "Energies are from the valence-band top, and states are counted down to −12 eV, or −17 for K 3p. A shell may have gaps between its marks, so its centre is a mean and needn't be a level. Weight in a distant band can pull a mark far out, and the centre too.", "The shares of the highest filled and the lowest empty state are means over any states that are degenerate with them. Those within 0.3 eV can differ, since a flatter band nearby can outweigh that state.", "The remaining notes are on the crystal's structure and ground state.", "The gap in r²SCAN is typically 20 to 30% too narrow, by our tests."], "caution": "Some of these results are doubtful; see the notes after them.", "values": {"filled_shells": {"K 3p": {"electrons_per_atom": 6.0, "centre_eV": -11.24, "lower_mark_eV": -11.3, "upper_mark_eV": -11.1}, "Si 3p": {"electrons_per_atom": 1.0, "centre_eV": -5.0, "lower_mark_eV": -8.0, "upper_mark_eV": -2.0}, "B 2p": {"electrons_per_atom": 1.1, "centre_eV": -6.15, "lower_mark_eV": -7.9, "upper_mark_eV": -3.8}, "O 2p": {"electrons_per_atom": 5.1, "centre_eV": -3.04, "lower_mark_eV": -7.5, "upper_mark_eV": -0.7}}, "shares_within_0.3_eV_of_the_valence_band_top_percent": {"O 2p": 98, "the rest": 1}, "shares_within_0.3_eV_of_the_conduction_band_bottom_percent": {"O 2p": 2, "Si 3p": 2, "B 2p": 1, "the rest": 95}, "shares_of_the_highest_filled_state_percent": {"O 2p": 99, "the rest": 1}, "shares_of_the_lowest_empty_state_percent": {"Si 3p": 1, "O 2p": 1, "the rest": 98}}, "structure": {"cell": {"a": 4.811, "c": 8.133}, "sites": [["K", "2a", 0, 0, 0], ["Si", "2b", "1/3", "2/3", 0.2017], ["B", "2b", "1/3", "2/3", 0.8215], ["O", "2b", "1/3", "2/3", 0.0033], ["O", "6c", 0.0183, 0.4109, 0.764]], "relaxed_in": "r²SCAN", "starting_structure": "a calculated one, made by putting other elements into a structure from the Materials Project or the Crystallography Open Database and relaxing it with the learned potential PET-OMat"}, "ground_state": {"method": "r²SCAN", "program": "our DFT code", "energy_above_hull_meV_per_atom": 25, "magnetic_order": "none"}, "notes_on_the_results": {"notes": ["The highest energy at which K 3p holds most of the states is −11.13 eV, and the next band begins 1.00 eV above that.", "The rest of the states lies in shells that aren't named, such as most elements' outer s, or in no orbital, as between the atoms. At the conduction-band bottom it is so large that the named shells are a poor description. Most metals' empty p shells aren't projected on, so their neighbours' counts and shares take in part of that weight."]}, "run_times": {"this_property": ["Our DFT code, r²SCAN single point with density of states (14 atoms, 108 k-points, 1,183-point k-mesh for the density of states): 21 s on 16 vCPUs (Intel Xeon)."]}}